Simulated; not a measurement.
{"formula": "MnCoGe4", "space_group": "I4/m", "property": "relaxed structure and formation energy", "method": {"name": "r²SCAN", "program": "dft", "known_error": "On magnetic metals in our tests, it missed measured formation enthalpies by 0.08 eV per atom and volumes by 2% on average. Its competing phases and elements may have used any of our builds. Put on one zero, their energies agreed within 0.13 meV per atom in nine of ten, but about one magnetic run in fifty ended in another state."}, "notes": ["A learned potential took the relaxation's first steps, and DFT finished it. No distortion of lower symmetry was looked for, except any that an order of spins or orbitals brings, so the crystal may be unstable against one.", "The hull is built from a list of measured and predicted phases of these elements, in the same method. Most of those were relaxed by a learned potential and then loosely by DFT, which in a few left the potential's cell as it was.", "In our tests the cohesive energies of 22 transition metals missed by 0.4 eV per atom on average, and a compound carries its elements' errors in proportion.", "The states at the Fermi level are averaged over about 0.1 eV.", "A label such as Mn1 counts that element's sites, in the structure's order.", "The formation energy is relative to antiferromagnetic δ-Mn (lower in r²SCAN than its usual form), ferromagnetic fcc Co (lower in r²SCAN than its usual form) and diamond Ge.", "Our list of phases has no other structure of this formula, so none was compared.", "r²SCAN puts the magnetic metals Cr, Fe and Co too low in energy beside many of their compounds, so one that has been made can seem unstable, most of all where that element is among its competing phases. In our tests, the formation energies of CoSb, Co₂P, Zr₂Co, HfCo₂, FeGe, FeSi and Cr₃Si lay about 0.1 to 0.2 eV per atom above measured ones, but those of Pt's alloys with Cr or Fe (CrPt₃, FePt, FePt₃ and Fe₃Pt) lay about as far below.", "r²SCAN can give a metal moments that are too large, or that the real one lacks, and can choose the wrong order."], "caution": "Some of these results are doubtful; see the notes after them.", "structure": {"cell": {"a": 5.869, "c": 10.531}, "sites": [["Mn", "2a", 0, 0, 0], ["Mn", "2b", 0, 0, 0.5], ["Co", "4e", 0, 0, 0.2389], ["Ge", "16i", 0.1496, 0.3409, 0.3634]], "relaxed_in": "r²SCAN", "before_relaxation": {"source": "a calculated one from the Alexandria database", "space_group": "I4/mcm", "cell": {"a": 5.846, "c": 10.513}, "sites": [["Mn", "4c", 0, 0, 0], ["Co", "4a", 0, 0, 0.25], ["Ge", "16l", 0.1564, 0.6564, 0.1342]]}}, "values": {"formation_energy_eV_per_atom": 0.043, "energy_above_hull_meV_per_atom": 163, "cohesive_energy_eV_per_atom": 3.87, "band_gap_eV": 0.0, "states_at_fermi_level_per_eV_per_atom": 0.23, "unenhanced_sommerfeld_coefficient_mJ_per_K2_per_mol_of_atoms": 0.54, "density_g_per_cm3": 7.4, "volume_Å3_per_atom": 15.12, "magnetic_order": "ferrimagnetic", "kind_of_order_is_decided_in_this_method": true, "net_moment_μB_per_formula_unit": 0.92, "dimensions_of_bonding": 3, "is_polar": false, "nearest_neighbours_Å": {"Co–Ge": 2.5, "Mn–Co": 2.52, "Mn–Ge": 2.62}, "neighbours": {"Mn1": "2 Co at 2.52 Å and 8 Ge at 2.68 Å", "Mn2": "8 Ge at 2.62 Å and 2 Co at 2.75 Å", "Co": "8 Ge (4 at 2.50 and 4 at 2.55 Å) and 2 Mn at 2.52 and 2.75 Å", "Ge": "2 Co at 2.50 and 2.55 Å, 5 Ge at 2.56 to 3.00 Å and 2 Mn at 2.62 and 2.68 Å"}, "lowest_mixture_of_other_formulas": [{"formula": "MnCoGe", "space_group": "Ima2", "share_of_atoms": 0.5, "formation_energy_eV_per_atom": -0.242, "structure_is_by_analogy": true}, {"formula": "Ge", "share_of_atoms": 0.5}], "energy_above_that_mixture_meV_per_atom": 163}, "notes_on_the_results": {"notes": ["The crystal's relaxation began in space group I4/mcm with 12 atoms in the primitive cell, and didn't keep that symmetry.", "Against the structure on which the magnetic orders were first compared, the lowest one's relaxation strains the crystal by up to 2.2% and shifts atoms by up to 0.11 Å.", "Its electrons could fill whole bands, but these overlap the next by at least 0.96 eV."]}, "run_times": {"relaxation_and_ground_state": ["The learned potential PET-OMat, first guess at the structure, which DFT may not use (12 atoms): 9 s on 4 vCPUs (Intel Xeon).", "r²SCAN single point, 12 runs (spin-polarised): from 15 s (12 atoms, 245 k-points, light settings) to 2.0 min (24 atoms, 128 k-points, light settings) on 4 vCPUs, summing to 9.2 min.", "r²SCAN relaxation, 5 runs (12 atoms, spin-polarised): from 32 s (200 k-points, 7 steps) to 6.0 min (200 k-points, 13 steps) on 4 vCPUs, summing to 9.8 min.", "r²SCAN single point, 4 runs (spin-polarised, light settings): from 33 s (12 atoms, 245 k-points) to 4.5 min (24 atoms, 128 k-points) on 4 vCPUs, summing to 9.1 min.", "r²SCAN single point (24 atoms, 128 k-points, spin-polarised, light settings): 30 s on one H100 GPU.", "r²SCAN single point, with its SCF unconverged (24 atoms, 128 k-points, spin-polarised, light settings): 3.7 min on 4 vCPUs (AMD EPYC 9R45).", "r²SCAN single point with band energies (12 atoms, 576 k-points, bands at 168 k-points, spin-polarised): 4 s on one H100 GPU.", "Together these used 2.1 vCPU-hours and 34 s of an H100."]}}